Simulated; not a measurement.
{"formula": "ZnMnSnO4", "space_group": "Imma", "property": "magnetocrystalline anisotropy and orbital moments", "method": {"name": "r²SCAN with spin–orbit coupling, by second variation with a local stand-in for r²SCAN's exchange–correlation kernel in the spins' response", "program": "dft", "known_error": "On insulators with first-row d³ or high-spin d⁵ ions in our tests, it missed the measured anisotropy by up to 0.35 meV per magnetic atom."}, "notes": ["The finest k-mesh has 864 points, with 185 empty bands and a smearing of 0.1 eV.", "The remaining notes are on the crystal's structure and ground state.", "In our tests on oxides of divalent Mn or Ni, the gap in r²SCAN with a U was mostly too narrow, by up to 1.8 eV.", "r²SCAN+U can choose the wrong magnetic order, or give one to a crystal that really has none."], "caution": "Some of these results are doubtful; see the notes after them.", "values": {"anisotropy_constant_MJ_per_m3": null}, "structure": {"cell": {"a": 6.055, "b": 6.308, "c": 8.841}, "sites": [["Zn", "4e", 0, 0.25, 0.6431], ["Mn", "4c", 0.25, 0.25, 0.25], ["Sn", "4a", 0, 0, 0], ["O", "8h", 0, 0.0086, 0.2305], ["O", "8i", 0.2322, 0.25, 0.9992]], "relaxed_in": "r²SCAN+U (U = 1.7 eV on Mn)", "starting_structure": "a calculated one from the Alexandria database"}, "ground_state": {"method": "r²SCAN+U", "program": "dft", "energy_above_hull_meV_per_atom": 26, "magnetic_order": "antiferromagnetic"}, "notes_on_the_results": {"notes": ["None of the figures below is given as a value, since r²SCAN loses the gap that the crystal has in its ground state.", "Spin–orbit coupling is added to the collinear state by second variation. In r²SCAN the spin moments within atomic spheres are Mn ±4.17 μB. This calculation leaves out the U, so its moments and gap differ from the ground state's.", "The easiest direction comes out as c. Spins along b cost 0.042 meV per magnetic atom more, and along a, the hardest, 0.174. The barrier between the first two is K = 0.079 MJ/m³, to within about 0.003 from the k-points and their smearing.", "Orbital moments within atomic spheres are all under 0.002 μB.", "In the calculated order, spins are opposed in all of the Mn–Mn pairs at 3.03 Å. The real crystal's pattern can be another.", "The remaining notes are on the crystal's structure and ground state.", "The crystal lies 26 meV per atom above another structure of this formula, one from OQMD in space group P4_122."]}, "run_times": {"this_property": ["r²SCAN single point with force-theorem magnetic anisotropy, 3 runs (28 atoms, spin-polarised): from 51 s (108 k-points) to 2.8 min (108 k-points, 864-point k-mesh for the non-self-consistent bands) on 16 vCPUs, summing to 4.8 min.", "pymatgen, Ewald sums of magnetic dipoles: 1 s on 4 vCPUs (Intel Xeon).", "Together these used 76 vCPU-minutes."]}}